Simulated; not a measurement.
{"formula": "Cu2ZnSiS4", "space_group": "Pmn2_1", "property": "the gap and the moments in a hybrid functional", "method": {"name": "a hybrid functional, starting from the crystal as relaxed in r²SCAN", "program": "dft", "settings": {"hybrid": "B3LYP"}, "run_in": "B3LYP", "as_run": ["The DFT code calculated the crystal as relaxed in r²SCAN, with no atom moved, in B3LYP, which has 20% exact exchange at every range, with parameters fitted to molecules."], "in_general": "Bands and any moments are made self-consistent in the hybrid from the ground state's magnetic order, with atoms held and without spin–orbit coupling. The less a crystal screens, the more exact exchange it needs. In our tests against 125 nonmagnetic solids' measured gaps, HSE06 was mostly nearer where PBE0 gave under 5 eV, which averaged 0.5 too wide. PBE0 was nearer above. Beyond 6.5 eV both fell short. The DFT code gives the levels and the moments, and our own scripts find the band edges among them."}, "notes": ["The DFT code calculated the crystal as relaxed in r²SCAN, with no atom moved, in B3LYP, which has 20% exact exchange at every range, with parameters fitted to molecules."], "values": {"band_gap_by_B3LYP_in_eV": 3.0}, "structure": {"cell": {"a": 7.311, "b": 6.41, "c": 6.116}, "sites": [["Cu", "4b", 0.248, 0.1717, 0], ["Zn", "2a", 0, 0.3483, 0.4908], ["Si", "2a", 0, 0.6702, 0.9897], ["S", "2a", 0, 0.3553, 0.8738], ["S", "2a", 0, 0.6804, 0.3405], ["S", "4b", 0.2371, 0.8341, 0.8712]], "relaxed_in": "r²SCAN", "starting_structure": "a measured one from the Crystallography Open Database"}, "notes_on_the_results": {"notes": ["Band gap (B3LYP): 3.00 eV, direct, at Γ. r²SCAN's own gap is 1.79 eV, and direct."]}, "run_times": {"this_calculation": ["B3LYP single point with band energies (16 atoms, 36 k-points, bands at 2 k-points): 27 s on 16 vCPUs (AMD EPYC)."]}}